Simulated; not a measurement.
{"formula": "Rb3LaPu2S6", "space_group": "C2/m", "property": "magnetic ordering temperature, exchange couplings and magnons", "method": {"name": "r²SCAN+rVV10 fit to collinear orders' energies, with a classical Monte Carlo", "program": "The DFT code and UppASD 6.0.2", "known_error": "Our tests had too few crystals with such spins to give its error."}, "notes": ["These values belong to the calculated collinear order, which may well not be the real one, and another order would have others.", "The couplings are from the energies of collinear orders, with the relaxed crystal held. 16 runs were made, in cells of up to 24 atoms. The k-meshes have 30 to 63 points.", "The Curie–Weiss temperature is much rougher than an ordering temperature, and can have the wrong sign where couplings compete.", "With the same couplings, quantum spins S would have mean-field and Curie–Weiss temperatures (S + 1)/S times as large as these classical ones.", "The remaining notes are on the crystal's structure and ground state.", "A partly filled 5f shell has several states in r²SCAN, and a calculation can end in one that is up to 0.1 eV per atom above the lowest, with another gap and another ranking of the magnetic orders.", "r²SCAN puts the filled 5f levels of plutonium too high and the empty ones too low, so the real gap may be much wider than r²SCAN's.", "r²SCAN+rVV10 can choose the wrong magnetic order, or give one to a crystal that really has none."], "caution": "Some of these results are doubtful; see the notes after them.", "values": {"curie_temperature_K": null}, "structure": {"cell": {"a": 7.315, "b": 12.583, "c": 7.96, "beta": 107.81}, "sites": [["Rb", "2a", 0, 0, 0], ["Rb", "4g", 0, 0.3348, 0], ["La", "2d", 0, 0.5, 0.5], ["Pu", "4h", 0, 0.1669, 0.5], ["S", "4i", 0.2251, 0, 0.6965], ["S", "8j", 0.236, 0.3295, 0.6975]], "relaxed_in": "r²SCAN+rVV10", "starting_structure": "a calculated one from the Alexandria database"}, "ground_state": {"method": "r²SCAN+rVV10", "program": "dft", "energy_above_hull_meV_per_atom": 1, "magnetic_order": "ferromagnetic", "kind_of_order_is_decided_in_this_method": false}, "notes_on_the_results": {"notes": ["The fit is too poor for any of the figures below to be given as a value. Such a misfit comes from couplings of more than two spins, from orbitals that are filled differently in different orders, or from longer couplings than could be fitted.", "They are fitted to E = −Σ J e·e over pairs of unit vectors, so a positive J favours parallel spins. There are 7 couplings, out to 8.4 Å, which take in those of longer bonds. Of the couplings, 5 are too small to tell from none, and taken as none. The fit misses the energies by 0.95 meV per spin, where those energies span 7.4 meV per spin. The spins are Pu 5.0 μB, by the orders' net moments. Spin–orbit coupling is left out, and the functional describes the f moments of Pu badly, so what follows may be far from the truth.", "The chief couplings in meV, each with the first atom's number of such neighbours: Pu–Pu +3.63 (1 at 4.21 Å), +1.24 (2 at 4.21 Å).", "All of one atom's couplings add up to: Pu +6.11 meV.", "In the model this order is stable against every small turn, so no spiral, canting or other order lies lower.", "In a classical Monte Carlo (UppASD) it orders at 6.7 K, against 24 K in mean field. In one direction its order has next to no stiffness, since its layers or chains are hardly coupled or since couplings cancel, and a lone layer or chain of such spins never quite orders. So the Monte Carlo's figure is only an estimate: the temperature at which the order spreads across the finite sample that was simulated, or across one of its layers. Whether and where the real crystal orders would depend on its anisotropy and on quantum fluctuations, which are left out. The Curie–Weiss temperature is +24 K for these classical spins.", "Magnons, by UppASD's linear spin-wave theory without anisotropy: their band is 4.9 meV wide, and some spins twist almost freely, at least in one direction, so no stiffness is given for the long waves.", "The remaining notes are on the crystal's structure and ground state.", "The ground state's moments on plutonium are the spins alone, without the orbital moments that spin–orbit coupling brings. The real moments on plutonium, and their order, may be quite different, or they may vanish.", "The magnetic order is undecided, since the lowest states are too close to rank with confidence.", "The gap depends on the order: in r²SCAN+rVV10 and on the same k-points, another state, with opposed spins and no net moment, has a gap that is 0.19 eV wider."]}, "run_times": {"this_property": ["r²SCAN+rVV10 single point, 16 runs (spin-polarised): from 40 s to 18 min (both of those: 24 atoms, 32 k-points) on 16 vCPUs, summing to 79 min.", "UppASD, classical Heisenberg Monte Carlo temperature scan with the model's ground state and spin waves (2 spins and 3 couplings per cell, supercells of some thousands of spins): 49 s on 16 vCPUs (AMD EPYC).", "Together these used 21 vCPU-hours."]}}